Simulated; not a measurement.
{"formula": "Hf4MoAl3", "space_group": "P4/mmm", "property": "relaxed structure and formation energy", "method": {"name": "r²SCAN", "program": "dft", "known_error": "On alloys and other crystals with few anions or none in our tests, it missed measured formation enthalpies by 0.05 eV per atom and volumes by 1.5% on average. Its competing phases and elements may have used any of our builds. Put on one zero, their energies agreed within 0.13 meV per atom in nine of ten, but about one magnetic run in fifty ended in another state."}, "notes": ["A learned potential took the relaxation's first steps, and DFT finished it. No distortion of lower symmetry was looked for, except any that an order of spins or orbitals brings, so the crystal may be unstable against one.", "The values with spin–orbit coupling rest on a further run, with no atom moved. All the others leave it out.", "The hull is built from a list of measured and predicted phases of these elements, in the same method. Most of those were relaxed by a learned potential and then loosely by DFT, which in a few left the potential's cell as it was.", "In our tests the cohesive energies of 22 transition metals missed by 0.4 eV per atom on average, and a compound carries its elements' errors in proportion.", "The states at the Fermi level are averaged over about 0.1 eV.", "A label such as Hf1 counts that element's sites, in the structure's order.", "The formation energy is relative to hcp Hf, bcc Mo and fcc Al.", "Our list of phases has no other structure of this formula, so none was compared."], "caution": "Some of these results are doubtful; see the notes after them.", "values": {"formation_energy_eV_per_atom": -0.305, "energy_above_hull_meV_per_atom": 101, "cohesive_energy_eV_per_atom": 5.54, "band_gap_eV": 0.0, "states_at_fermi_level_per_eV_per_atom": 0.52, "unenhanced_sommerfeld_coefficient_mJ_per_K2_per_mol_of_atoms": 1.23, "density_g_per_cm3": 9.98, "volume_Å3_per_atom": 18.52, "magnetic_order": "none", "formation_energy_with_spin_orbit_eV_per_atom": -0.308, "band_gap_with_spin_orbit_eV": 0.0, "states_at_fermi_level_with_spin_orbit_per_eV_per_atom": 0.52, "dimensions_of_bonding": 3, "is_polar": false, "nearest_neighbours_Å": {"Hf–Mo": 2.87, "Hf–Al": 2.88}, "neighbours": {"Hf1": "4 Mo at 2.87 Å, 4 Al at 2.90 Å and 6 Hf (1 at 3.01, 1 at 3.18 and 4 at 3.45 Å)", "Hf2": "8 Al (4 at 2.88 and 4 at 2.92 Å) and 6 Hf (1 at 3.06, 1 at 3.18 and 4 at 3.45 Å)", "Mo": "8 Hf at 2.87 Å and 2 Al at 3.08 Å", "Al1": "8 Hf at 2.88 Å and 2 Al at 3.14 Å", "Al2": "8 Hf (4 at 2.90 and 4 at 2.92 Å), 1 Mo at 3.08 Å and 1 Al at 3.14 Å"}, "shortest_distances_of_other_pairs_Å": {"Mo–Mo": 3.45}, "lowest_mixture_of_other_formulas": [{"formula": "Hf4Al3", "space_group": "P6/mmm", "share_of_atoms": 0.7, "formation_energy_eV_per_atom": -0.446, "structure_is_from": "the Materials Project"}, {"formula": "Hf4Mo3Al5", "space_group": "P-6m2", "share_of_atoms": 0.18, "formation_energy_eV_per_atom": -0.413, "structure_is_from": "our own calculations"}, {"formula": "HfMo2", "space_group": "Fd-3m", "share_of_atoms": 0.12, "formation_energy_eV_per_atom": -0.166, "structure_is_from": "the Materials Project"}], "energy_above_that_mixture_meV_per_atom": 101}, "structure": {"cell": {"a": 3.452, "c": 12.433}, "sites": [["Hf", "2g", 0, 0, 0.1211], ["Hf", "2g", 0, 0, 0.3768], ["Mo", "1c", 0.5, 0.5, 0], ["Al", "1d", 0.5, 0.5, 0.5], ["Al", "2h", 0.5, 0.5, 0.2478]], "relaxed_in": "r²SCAN", "before_relaxation": {"source": "a calculated one from the Alexandria database", "space_group": "P4/mmm", "cell": {"a": 3.458, "c": 12.521}, "sites": [["Hf", "2g", 0, 0, 0.1209], ["Hf", "2g", 0, 0, 0.3761], ["Mo", "1c", 0.5, 0.5, 0], ["Al", "1d", 0.5, 0.5, 0.5], ["Al", "2h", 0.5, 0.5, 0.2473]]}}, "notes_on_the_results": {"notes": ["In a separate calculation of its elastic constants at 0 K, a strain lowered the structure's energy, so it came out mechanically unstable. These values are for it undistorted.", "No lower state came from starting with parallel or opposed spins."]}, "run_times": {"relaxation_and_ground_state": ["The learned potential PET-MAD, first guess at the structure, which DFT may not use (8 atoms): 9 s on 4 vCPUs (AMD EPYC).", "r²SCAN single point, 12 runs: from 9 s (8 atoms, 196 k-points, light settings) to 38 s (16 atoms, 98 k-points, spin-polarised, light settings) on 4 vCPUs (Intel Xeon), summing to 4.1 min.", "r²SCAN single point (16 atoms, 128 k-points, spin-polarised, light settings): 55 s on 16 vCPUs (Intel Xeon).", "r²SCAN relaxation (8 atoms, 256 k-points, 7 steps): 30 s on 4 vCPUs (Intel Xeon).", "r²SCAN relaxation (8 atoms, 588 k-points, 5 steps): 16 s on 16 vCPUs (Intel Xeon).", "r²SCAN single point with band energies (8 atoms, 288 k-points, bands at 170 k-points): 10 s on 16 vCPUs (Intel Xeon).", "r²SCAN single point with density of states (8 atoms, 144 k-points, 1,152-point k-mesh for the density of states): 23 s on 4 vCPUs (Intel Xeon).", "r²SCAN+SOC single point with density of states (8 atoms, 144 k-points, 1,152-point k-mesh for the density of states): 23 s on 16 vCPUs (Intel Xeon).", "Together these used 48 vCPU-minutes."]}}